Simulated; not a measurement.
{"formula": "GaSb", "space_group": "F-43m", "property": "a first look at the mean thermal expansion and, from orthorhombic up, each axis's", "method": {"name": "quasi-harmonic phonons in a learned potential, starting from the crystal as relaxed in r²SCAN+rVV10", "program": "the learned potential PET-MAD", "settings": {"potential": "PET-MAD"}, "run_in": "PET-MAD", "by_quantity": ["bulk modulus: PET-MAD, Reuss's bound at 300 K, on a structure that the potential relaxed and DFT didn't", "Grüneisen parameter, linear thermal expansion: PET-MAD, quasi-harmonic to first order, on a structure that the potential relaxed and DFT didn't, at 300 K", "heat capacity: PET-MAD, quasi-harmonic to first order, at constant pressure, on a structure that the potential relaxed and DFT didn't, at 300 K", "mean linear thermal expansion: PET-MAD, quasi-harmonic to first order, on a structure that the potential relaxed and DFT didn't"], "in_general": "The potential, not DFT, relaxes the crystal, whose phonons are calculated with it pulled and pushed. Grüneisen's relation gives the expansion, at the volume of 0 K. A potential's phonons can change erratically with strain. Which axis expands most is often wrong. The potential gives the forces and stresses. Our own scripts relax the crystal and take its compliance and force constants by finite differences, phonopy interpolates those, and the scripts sum over the modes.", "caveats": ["This first-order formula was chosen here over the full quasi-harmonic one because it matched measured expansions better, and this crystal may have been among those compared."]}, "values": {"mean_linear_thermal_expansion_at_300_K_by_a_learned_potential_in_10⁻⁶/K": 7.8, "mean_linear_thermal_expansion_from_300_to_1000_K_by_a_learned_potential_in_10⁻⁶/K": 8.3, "mean_Grüneisen_parameter_at_300_K_by_a_learned_potential": 0.83, "thermal_pressure_coefficient_at_300_K_by_a_learned_potential_in_MPa/K": 1.13, "Reuss_bulk_modulus_at_300_K_by_a_learned_potential_in_GPa": "47.1 (and 48.8 at 0 K without vibrations)", "heat_capacity_at_constant_pressure_at_300_K_by_a_learned_potential_in_J/(K·mol_of_atoms)": 23.9, "thermal_expansion_along_a_at_300_K_by_a_learned_potential_in_10⁻⁶/K": 7.8, "thermal_expansion_along_b_at_300_K_by_a_learned_potential_in_10⁻⁶/K": 7.8, "thermal_expansion_along_c_at_300_K_by_a_learned_potential_in_10⁻⁶/K": 7.8}, "structure": {"cell": {"a": 6.104}, "sites": [["Ga", "4a", 0, 0, 0], ["Sb", "4c", 0.25, 0.25, 0.25]], "relaxed_in": "r²SCAN+rVV10", "starting_structure": "a calculated one from the Materials Project"}, "notes_on_the_results": {"notes": ["Thermal expansion, quasi-harmonic to first order, in the learned potential PET-MAD, which learned r²SCAN. The potential itself relaxed the crystal, to 28.91 Å³ per atom, and every value here is for that structure, which DFT didn't relax. The phonons are on a dense mesh, with the crystal pulled and pushed a little. It leaves out electrons, spins, defects, melting and other changes of phase, and any anharmonicity beyond the modes' shift with strain.", "At 300 K the mean linear coefficient is 7.8 × 10⁻⁶/K. The mean coefficient is 4.4 at 100 K, 7.1 at 200 K, 8.1 at 400 K, 8.2 at 500 K, 8.3 at 700 K, 8.4 at 1000 K and 8.4 at 1300 K, and averages 8.3 from 300 to 1000 K. The modes and the stiffness are kept as at 0 K, so a real crystal's coefficient usually rises further when hot.", "At 300 K the coefficient is the mean Grüneisen parameter, 0.83, times the heat capacity, 1.36 J/(K cm³), over three times the bulk modulus, 48.1 GPa by Reuss's bound, all at the volume that zero-point motion gives at 0 K. The first two multiply to the thermal pressure coefficient, by which the pressure rises at fixed volume: 1.13 MPa/K.", "The lowest third of the modes, at 60 cm⁻¹ on average and with 60% of their kinetic energy on Sb, have a Grüneisen parameter of −0.22, and add −0.7 × 10⁻⁶/K to the mean coefficient. For the middle third (159 cm⁻¹, 52% on Sb) those are 1.29 and 4.0, and for the highest (210 cm⁻¹, 61% on Ga) 1.49 and 4.5.", "Zero-point motion changes the static crystal's volume by +0.36%, and warming to 300 K by a further +0.45%. That takes the bulk modulus from the static crystal's 48.8 GPa to 47.1. The heat capacity at 300 K is 23.8 J/(K·mol of atoms) at constant volume, and 23.9 at constant pressure."]}, "run_times": {"this_calculation": ["The learned potential PET-MAD, relaxation (2 atoms): 10 s on 4 vCPUs (AMD EPYC).", "The learned potential PET-MAD, relaxation, and quasi-harmonic phonons in supercells (2-atom unit cell): 35 s on 4 vCPUs (AMD EPYC).", "Together these used 3.0 vCPU-minutes."]}}